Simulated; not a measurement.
{"formula": "CsRb3Hg2Sn2", "space_group": "Pm", "property": "relaxed structure and formation energy", "method": {"name": "r²SCAN", "program": "our DFT code", "known_error": "On alloys and other crystals with few anions or none in our tests, it missed measured formation enthalpies by 0.05 eV per atom and volumes by 1.5% on average. Its competing phases and elements may have used any of our builds. Put on one zero, their energies agreed within 0.13 meV per atom in nine of ten, but about one magnetic run in fifty ended in another state."}, "notes": ["A learned potential took the relaxation's first steps, and DFT finished it. No distortion of lower symmetry was looked for, except any that an order of spins or orbitals brings, so the crystal may be unstable against one.", "The values with spin–orbit coupling rest on a further run, with no atom moved. All the others leave it out. In our tests on six compounds, our DFT code and VASP differed by 0.01 eV per atom on average in the coupling's effect on the formation energy.", "The hull is built from a list of measured and predicted phases of these elements, in the same method. Most of those were relaxed by a learned potential and then loosely by DFT, which in a few left the potential's cell as it was.", "A label such as Rb1 counts that element's sites, in the structure's order.", "Our list of phases has no other structure of this formula, so none was compared."], "caution": "Some of these results are doubtful; see the notes after them.", "structure": {"cell": {"a": 7.036, "b": 7.041, "c": 7.306, "beta": 107.72}, "sites": [["Cs", "1a", 0, 0, 0], ["Rb", "1a", 0.3378, 0, 0.6681], ["Rb", "1b", 0.0404, 0.5, 0.3385], ["Rb", "1b", 0.6965, 0.5, 0.6669], ["Hg", "2c", 0.5247, 0.2505, 0.1657], ["Sn", "1a", 0.7596, 0, 0.4322], ["Sn", "1b", 0.2737, 0.5, 0.9103]], "relaxed_in": "r²SCAN", "before_relaxation": {"source": "a calculated one from the Open Quantum Materials Database", "space_group": "Pm", "cell": {"a": 7.158, "b": 6.985, "c": 7.255, "beta": 106.14}, "sites": [["Cs", "1a", 0, 0, 0], ["Rb", "1a", 0.3427, 0, 0.6598], ["Rb", "1b", 0.0454, 0.5, 0.3622], ["Rb", "1b", 0.7015, 0.5, 0.7016], ["Hg", "2c", 0.525, 0.2499, 0.1803], ["Sn", "1a", 0.7728, 0, 0.4423], ["Sn", "1b", 0.2687, 0.5, 0.9262]]}}, "values": {"formation_energy_eV_per_atom": -0.327, "energy_above_hull_meV_per_atom": 2, "cohesive_energy_eV_per_atom": 1.62, "band_gap_eV": 0.45, "gap_is_direct": false, "least_direct_gap_eV": 0.5, "density_g_per_cm3": 4.95, "volume_Å3_per_atom": 43.1, "magnetic_order": "none", "formation_energy_with_spin_orbit_eV_per_atom": -0.347, "band_gap_with_spin_orbit_eV": 0.42, "least_direct_gap_with_spin_orbit_eV": 0.47, "dimensions_of_bonding": 3, "is_polar": true, "nearest_neighbours_Å": {"Hg–Sn": 2.77, "Rb–Sn": 3.86, "Cs–Rb": 3.88, "Rb–Hg": 3.88, "Rb–Rb": 3.89}, "neighbours": {"Cs": "7 Rb at 3.88 to 4.73 Å, 4 Hg (2 at 3.93 and 2 at 4.27 Å) and 4 Sn (1 at 3.97, 1 at 4.01 and 2 at 4.16 Å)", "Rb1": "4 Sn (1 at 3.86, 1 at 3.91 and 2 at 4.03 Å), 3 Cs (1 at 3.88, 1 at 4.55 and 1 at 4.73 Å), 2 Hg at 3.89 Å and 4 Rb (2 at 4.33 and 2 at 4.42 Å) [2 more Hg at 4.61 Å]", "Rb2": "4 Hg (2 at 3.88 and 2 at 4.35 Å), 5 Rb (1 at 3.89 and 4 at 4.42 to 4.76 Å), 4 Sn (1 at 3.95, 1 at 4.00 and 2 at 4.19 Å) and 2 Cs at 4.26 Å", "Rb3": "5 Rb at 3.89 to 4.76 Å, 4 Sn (1 at 3.90, 1 at 3.91 and 2 at 4.00 Å), 2 Hg at 3.91 Å and 2 Cs at 4.44 Å [2 more Hg at 4.53 Å]", "Hg": "2 Sn at 2.77 Å (177° apart), 2 Hg at 3.51 and 3.53 Å, 4 Rb at 3.88 to 4.35 Å and 2 Cs at 3.93 and 4.27 Å", "Sn1 and Sn2": "2 Hg at 2.77 Å (79° apart), 6 Rb at 3.86 to 4.19 Å and 2 Cs at 3.97 to 4.16 Å"}, "lowest_mixture_of_other_formulas": [{"formula": "Rb2HgSn", "space_group": "Cmcm", "share_of_atoms": 0.75, "formation_energy_eV_per_atom": -0.321, "structure_is_from": "Alexandria"}, {"formula": "Cs2HgSn", "space_group": "Cmcm", "share_of_atoms": 0.25, "formation_energy_eV_per_atom": -0.351, "structure_is_from": "Alexandria"}], "energy_above_that_mixture_meV_per_atom": 2}, "notes_on_the_results": {"notes": ["With a gap as narrow as this crystal's, r²SCAN can put the wrong valley lowest, as it does in Ge.", "The formation energy is relative to bcc Cs, bcc Rb, solid Hg and grey Sn.", "No moments survive from a start with parallel spins.", "The band gap is indirect, from the zone-boundary point k = (0.5, 0, −0.5) to Γ. The least direct gap lies at Γ. Here k is in the reciprocal axes of the conventional cell.", "Spin–orbit coupling changes the gap by at most a third, and on average narrows the direct gaps by under a third of the least one, so the bands are taken not to be inverted by it.", "In r²SCAN, a gap as narrow as this crystal's is often half the real one, or less."]}, "run_times": {"relaxation_and_ground_state": ["The learned potential PET-MAD, first guess at the structure, which DFT may not use (8 atoms): 9 s on 4 vCPUs (AMD EPYC).", "Our DFT code, r²SCAN single point, 3 runs (8 atoms): from 20 s (36 k-points) to 56 s (128 k-points) on 4 vCPUs (Intel Xeon), summing to 1.9 min.", "Our DFT code, r²SCAN relaxation, 2 runs (8 atoms): 24 s (120 k-points, 4 steps) and 37 s (48 k-points, 7 steps) on 16 vCPUs (Intel Xeon).", "Our DFT code, r²SCAN single point with band energies (8 atoms, 72 k-points, bands at 106 k-points): 27 s on 16 vCPUs (Intel Xeon).", "Our DFT code, r²SCAN single point with band energies (8 atoms, 72 k-points, bands at 10 k-points): 29 s on 4 vCPUs (Intel Xeon).", "Our DFT code, r²SCAN+SOC single point with band energies, 2 runs (8 atoms, 36 k-points): 32 s (bands at 13 k-points) and 41 s (with a search for the band edges over many further k-points) on 16 vCPUs (Intel Xeon).", "Together these used 53 vCPU-minutes."]}}